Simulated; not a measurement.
{"formula": "AgInSeS", "space_group": "Cc", "property": "shifts of the vibrations at Γ with pressure", "method": {"name": "harmonic modes at Γ, from force constants by displacements in r²SCAN+rVV10, in cells with 2% less and more volume, with the shape and atoms relaxed", "program": "The DFT code, with our own scripts for the modes and their slopes", "known_error": "In our tests on 14 insulators without moments, half of 62 measured slopes, all under 10 cm⁻¹ per GPa, were met within 0.4, and nine in ten within 1.1."}, "notes": ["A Grüneisen parameter is −d ln ν/d ln V, and a slope is that times the frequency over the bulk modulus, both at zero pressure and 0 K.", "Under 50 cm⁻¹ neither a Grüneisen parameter nor a slope counts as a value, since a small error in the forces can change them much.", "In our tests, two codes' Grüneisen parameters differed by up to 0.15 for lines above 170 cm⁻¹, and mostly by up to 0.4 for those from 90 to 150, and none under 90 was compared. For a line near 90 cm⁻¹ that pressure softens fast, they were −5.9 and −4.4.", "Polar modes are taken at their transverse frequencies.", "The cell's angles change too, so the axes' changes needn't add up to the volume's.", "The remaining notes are on the crystal's structure and ground state.", "r²SCAN+rVV10 puts Cu's and Ag's filled d levels too high, so such a compound's gap is typically 0.6 to 1.1 eV too narrow, and can close."], "structure": {"cell": {"a": 8.453, "b": 8.481, "c": 7.111, "beta": 126.01}, "sites": [["Ag", "4a", 0, 0.1519, 0], ["In", "4a", 0.0113, 0.3753, 0.504], ["Se", "4a", 0.1328, 0.1187, 0.746], ["S", "4a", 0.1329, 0.3884, 0.2602]], "relaxed_in": "r²SCAN+rVV10", "starting_structure": "a calculated one from the Open Quantum Materials Database"}, "values": {"highest_mode_slope_cm-1_per_GPa": 8.4, "highest_mode_gruneisen_parameter": 1.36, "least_gruneisen_parameter_of_modes_from_50_cm-1": -0.7, "modes": [{"frequency_cm-1": 22, "symmetry": "A″", "allowed_in": "Raman and infrared", "gruneisen_parameter": null, "slope_cm-1_per_GPa": null, "kinetic_energy_and_motion": "Ag 70%, Se 15%"}, {"frequency_cm-1": 29, "symmetry": "A′", "allowed_in": "Raman and infrared", "gruneisen_parameter": null, "slope_cm-1_per_GPa": null, "kinetic_energy_and_motion": "Ag 72%"}, {"frequency_cm-1": 48, "symmetry": "A′", "allowed_in": "Raman and infrared", "gruneisen_parameter": null, "slope_cm-1_per_GPa": null, "kinetic_energy_and_motion": "Ag 52%, In 33%"}, {"frequency_cm-1": 53, "symmetry": "A″", "allowed_in": "Raman and infrared", "gruneisen_parameter": -0.2, "slope_cm-1_per_GPa": -0.2, "kinetic_energy_and_motion": "Ag 73%, In 16%"}, {"frequency_cm-1": 66, "symmetry": "A′", "allowed_in": "Raman and infrared", "gruneisen_parameter": -0.7, "slope_cm-1_per_GPa": -0.9, "kinetic_energy_and_motion": "In 58%, Ag 25%"}, {"frequency_cm-1": 67, "symmetry": "A″", "allowed_in": "Raman and infrared", "gruneisen_parameter": -0.5, "slope_cm-1_per_GPa": -0.6, "kinetic_energy_and_motion": "In 54%, Ag 27%"}, {"frequency_cm-1": 110, "symmetry": "A″", "allowed_in": "Raman and infrared", "gruneisen_parameter": 0.6, "slope_cm-1_per_GPa": 1.2, "kinetic_energy_and_motion": "Ag 43%, In 35%, Se 22%"}, {"frequency_cm-1": 113, "symmetry": "A′", "allowed_in": "Raman and infrared", "gruneisen_parameter": 0.8, "slope_cm-1_per_GPa": 1.7, "kinetic_energy_and_motion": "Ag 46%, In 36%"}, {"frequency_cm-1": 139, "symmetry": "A″", "allowed_in": "Raman and infrared", "gruneisen_parameter": 0.9, "slope_cm-1_per_GPa": 2.5, "kinetic_energy_and_motion": "In 64%, Ag 27%"}, {"frequency_cm-1": 142, "symmetry": "A′", "allowed_in": "Raman and infrared", "gruneisen_parameter": 2.0, "slope_cm-1_per_GPa": 5.6, "kinetic_energy_and_motion": "Se 71%, Ag 24%"}, {"frequency_cm-1": 155, "symmetry": "A″", "allowed_in": "Raman and infrared", "gruneisen_parameter": 2.5, "slope_cm-1_per_GPa": 7.6, "kinetic_energy_and_motion": "Se 79%, Ag 20%"}, {"frequency_cm-1": 188, "symmetry": "A′", "allowed_in": "Raman and infrared", "gruneisen_parameter": 1.23, "slope_cm-1_per_GPa": 4.5, "kinetic_energy_and_motion": "Se 66%, In 29%"}, {"frequency_cm-1": 203, "symmetry": "A″", "allowed_in": "Raman and infrared", "gruneisen_parameter": 0.93, "slope_cm-1_per_GPa": 3.7, "kinetic_energy_and_motion": "Se 68%, In 30%"}, {"frequency_cm-1": 205, "symmetry": "A′", "allowed_in": "Raman and infrared", "gruneisen_parameter": 1.53, "slope_cm-1_per_GPa": 6.1, "kinetic_energy_and_motion": "Se 45%, In 27%, S 22%"}, {"frequency_cm-1": 208, "symmetry": "A″", "allowed_in": "Raman and infrared", "gruneisen_parameter": 1.23, "slope_cm-1_per_GPa": 5.0, "kinetic_energy_and_motion": "Se 63%, In 33%"}, {"frequency_cm-1": 229, "symmetry": "A″", "allowed_in": "Raman and infrared", "gruneisen_parameter": 1.54, "slope_cm-1_per_GPa": 6.9, "kinetic_energy_and_motion": "S 89%; stretches Ag–S"}, {"frequency_cm-1": 233, "symmetry": "A′", "allowed_in": "Raman and infrared", "gruneisen_parameter": 1.73, "slope_cm-1_per_GPa": 7.8, "kinetic_energy_and_motion": "S 61%, Se 22%; stretches Ag–S"}, {"frequency_cm-1": 274, "symmetry": "A′", "allowed_in": "Raman and infrared", "gruneisen_parameter": 1.39, "slope_cm-1_per_GPa": 7.4, "kinetic_energy_and_motion": "S 84%; stretches In–S and Ag–S"}, {"frequency_cm-1": 289, "symmetry": "A″", "allowed_in": "Raman and infrared", "gruneisen_parameter": 1.31, "slope_cm-1_per_GPa": 7.4, "kinetic_energy_and_motion": "S 83%; stretches In–S and Ag–S"}, {"frequency_cm-1": 311, "symmetry": "A′", "allowed_in": "Raman and infrared", "gruneisen_parameter": 1.12, "slope_cm-1_per_GPa": 6.8, "kinetic_energy_and_motion": "S 85%; stretches In–S"}, {"frequency_cm-1": 319, "symmetry": "A″", "allowed_in": "Raman and infrared", "gruneisen_parameter": 1.36, "slope_cm-1_per_GPa": 8.4, "kinetic_energy_and_motion": "S 92%; stretches In–S"}], "bulk_modulus_GPa": 51, "percent_change_of_axes_for_1_percent_of_volume": {"a": 0.34, "b": 0.25, "c": 0.32}}, "ground_state": {"method": "r²SCAN+rVV10", "program": "dft", "energy_above_hull_meV_per_atom": 5, "magnetic_order": "none"}, "notes_on_the_results": {"notes": ["The line at 29 cm⁻¹ moves too unevenly on the two sides to have a single slope. Squeezing and stretching give Grüneisen parameters of 3.11 and −2.40. Any other figure for such a line is the mean of the two sides', and counts as no value.", "A separate calculation of its harmonic spectrum, by frozen waves, found no imaginary mode at its own wavevectors."]}, "run_times": {"this_property": ["r²SCAN+rVV10 relaxation in a fixed cell, 9 runs (8 atoms, 200 k-points): from 18 s (3 steps) to 28 s (5 steps) on 16 vCPUs (AMD EPYC), summing to 3.4 min.", "r²SCAN+rVV10 finite-difference Γ-point phonons with their ground state, 4 runs (8 atoms): from 2.3 min (200 k-points) to 9.6 min (800 k-points) on 16 vCPUs (AMD EPYC), summing to 29 min.", "Together these used 8.6 vCPU-hours."]}}